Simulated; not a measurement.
{"series": "Crystals of Zr with 2 ligands bound by 1 N, 2 ligands bound by 2 O", "what_changes": "the ligands, or the crystal's form", "about": "These values are gathered from the members' own records, and the series may have further members that aren't given here. A pair of members is compared in the methods that have both. The methods disagree on it if two put it in opposite orders, each by more than any stated margin, and it's otherwise too close to tell if one is within that margin. Signs are counted likewise. A percentage is null where the mean size is within the margin. Agreement between methods doesn't show that they're right.", "quantities": [{"quantity": "the static energy of sublimation, in kJ/mol", "methods_and_checks": ["Plane-wave PAW DFT in VASP 6.6.1, at 520 eV, without spin–orbit coupling. rev-vdW-DF2 relaxed the crystal, with its cell and in its starting symmetry unless a mode at Γ proved clearly unstable, and the free molecule. r²SCAN-D4, r²SCAN+rVV10 and, in all but the dearest crystals, PBE0-D4 are single points on those structures. The compound is taken to stay this crystal and to evaporate whole: melting, other crystal forms, the loss of a ligand and decomposition weren't calculated, so a value doesn't show that it can be sublimed. In a check against measurements, rev-vdW-DF2 met our marks for enthalpies and temperatures, but missed our mark for changes between like compounds. They're mostly halides, carbonyls, cyclopentadienyls and β-diketonates, with no amide or alkoxide. Some vibrations, single points and gases' shapes were redone after its first scores. On 69 measured crystals the enthalpy's mean error was 13% in rev-vdW-DF2, 13% in r²SCAN-D4, 19% in r²SCAN+rVV10 and 11% in PBE0-D4, with biases of +8%, +3%, +17% and +3%. Part of that is the measurements', as two of one compound differ by 13% on average, in the 39 that have several. In rev-vdW-DF2 the change between 92 like pairs was off by 14 kJ/mol (81% of its mean size), with the right sign in 40 of the 53 changes of 10 kJ/mol or more. On 29, the kelvins at which a measured pressure is reached were off by 8%, 12%, 8% and 12%, in that order of methods, and the pressures by a mean 1.0, 1.6, 1.0 and 1.7 powers of ten. For the 16 metal-organics, hypothetical packings included, log10 of the calculated pressure over the measured one averaged +1.2, +1.9, +0.1 and +2.4, and 9 M(acac)3's entropies of sublimation were 12 to 20% too high, which r²SCAN+rVV10's high enthalpies offset. Hypothetical packings were off by 24% in 25 enthalpies and 15% in 6 temperatures, in rev-vdW-DF2. The worst temperature, ZrBr4's, was off by -44%."], "members": [{"member": "Zr(C11H19O4)2(NMe2)2 (C11H19O4 is CC(C)(C)OC(=O)C=C([O-])OC(C)(C)C; NMe2 is C[N-]C) in P-1, hypothetical, packed as its analogue in COD 7007227", "rev-vdW-DF2": 142.8, "r²SCAN-D4": 122.7, "r²SCAN+rVV10": 146.4, "PBE0-D4": 119.0}, {"member": "Zr(C11H19O4)2(NEt2)2 (C11H19O4 is CC(C)(C)OC(=O)C=C([O-])OC(C)(C)C; NEt2 is CC[N-]CC) in P-1, hypothetical, packed as its analogue in COD 7203103", "rev-vdW-DF2": 170.7, "r²SCAN-D4": 147.8, "r²SCAN+rVV10": 176.2, "PBE0-D4": 140.4}], "agreement": {"margin": 2.0, "all methods": {"on_each_member's_sign": {"agree": 2, "disagree": 0}, "on_each_pair's_order": {"agree": 1, "disagree": 0}}, "r²SCAN-D4 against rev-vdW-DF2": {"on_each_member's_sign": {"agree": 2, "disagree": 0}, "on_each_pair's_order": {"agree": 1, "disagree": 0}, "mean_difference": -21.5, "mean_absolute_difference_as_percent_of_the_mean_size": 13.7, "mean_absolute_difference_in_changes_between_members_as_percent_of_their_mean_size": 10.0}, "r²SCAN+rVV10 against rev-vdW-DF2": {"on_each_member's_sign": {"agree": 2, "disagree": 0}, "on_each_pair's_order": {"agree": 1, "disagree": 0}, "mean_difference": 4.55, "mean_absolute_difference_as_percent_of_the_mean_size": 2.9, "mean_absolute_difference_in_changes_between_members_as_percent_of_their_mean_size": 6.8}, "PBE0-D4 against rev-vdW-DF2": {"on_each_member's_sign": {"agree": 2, "disagree": 0}, "on_each_pair's_order": {"agree": 1, "disagree": 0}, "mean_difference": -27.0, "mean_absolute_difference_as_percent_of_the_mean_size": 17.3, "mean_absolute_difference_in_changes_between_members_as_percent_of_their_mean_size": 23.3}}}]}